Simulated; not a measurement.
{"material": "amorphous Ge₄₈Sb₅Se₂₉Te₁₈", "family": "selector and phase-change alloys", "design": {"base": "Ge", "second": "Te", "second_percent": 18, "third": "Sb", "third_percent": 5, "fourth": "Se", "fourth_percent": 29}, "nominal_atomic_percent": {"Ge": 48.0, "Sb": 5.0, "Se": 29.0, "Te": 18.0}, "method": "A learned potential (a NEP) cooled 6 melts of about 100 atoms (starting temperature 1200 K) at 0.7 K/ps, under 0.3 GPa, and another, PET-MAD, annealed them. r²SCAN+rVV10 then relaxed each glass's atoms and volume at 0 K. The melts were cooled under a load, which was chosen to bring six trial glasses near their measured densities. So fast a quench leaves more disorder than a real glass has, and the composition may really crystallise or unmix. The cells were relaxed in r²SCAN+rVV10 at one k-point, without spin, first by VASP and then more tightly by our DFT code, which moved a cell's atoms by up to 0.34 Å. The density, the neighbours, the spectrum and HSE06's levels are our DFT code's, of the cells as it left them. The moduli, the formation energy and any dielectric constant are VASP's, of the cells as VASP had left them. A cell counts as relaxed if no force is over 0.15 eV/Å. A learned potential proposes how the ions follow a strain or a field, and directions in which it slides are pinned. That can leave one cell's modulus a fifth too high. The moduli are Voigt's averages, an upper bound. Neighbours are counted within 0.4 Å of the sum of their covalent radii but not across four-membered rings, and their means are over the atoms. The mean bond length averages each kind of bond's median. The formation energy is from the elements' crystals and molecules, whose runs had their own cutoff and k-meshes, with no correction. The electrons' responses are plain r²SCAN's. The spectrum is our DFT code's, of independent electrons on a 2×2×2 mesh, with the empty bands raised by HSE06's shift. Tauc's line is fitted where α is 100,000 to 400,000 per cm. The index is at 1550 nm, from that spectrum alone. The index leaves out the defects' absorption, below the Tauc gap or under 0.25 eV in r²SCAN. A nearly gapless cell's index can be a fifth from the others'. In plain r²SCAN the mean gap of the cells is 0.47 eV at Γ, but 0.33 eV on the spectrum's mesh, so a gap at Γ can overstate a cell's band gap.", "check_against_measurements": {"summary": "Against measurements on chalcogenide films and glasses, this method's mean error, and its root-mean-square error in a change, were: density 3% low and 4% (32 cases, and 1 with no value); Young's modulus 14% low and 20% (32 cases); index 7% high and 11% (18 cases); dielectric constant κ 4% high and 24% (8 cases, and 2 with no value); Tauc gap 22% low and 29% (27 cases). Over amorphous materials of all sorts, they were 1% high and 2% for 50 bond lengths, and 1% high and 13% for 53 coordination numbers. Between like materials the Tauc gap did no better than predicting no change. There were too few cases to judge dielectric constant κ. No formation energy or thermal conductivity was compared. The check didn't have our DFT code's relaxation, spectra and levels, so the errors with those are untested.", "properties": {"density": {"bar": "met", "least_change_taken_as_resolved": "10%"}, "Young's modulus": {"bar": "missed, with an error in a change of 20%, against a bar of 13% and 44% for predicting no change", "least_change_taken_as_resolved": "22%"}, "refractive index": {"bar": "missed, with an error in a change of 11%, against a bar of 3.5% and 22% for predicting no change", "least_change_taken_as_resolved": "13%"}, "mean bond length": {"bar": "missed, with an error in a change of 2.7% among films, against a bar of 2% and 22% for predicting no change", "least_change_taken_as_resolved": "4%"}, "mean coordination number": {"bar": "missed, with an error in a change of 13% (15% among films), against a bar of 10% and 69% for predicting no change", "least_change_taken_as_resolved": "17%"}}, "failed": {"Tauc gap, between like materials": "an error in a change of 29%, against a bar of 9% and 24% for predicting no change"}}, "density_g_per_cm3": {"mean": 5.11, "standard_error": 0.034, "cells": 6}, "youngs_modulus_gpa": null, "refractive_index": {"mean": 4.213, "standard_error": 0.067, "cells": 6}, "static_dielectric_constant": {"mean": 24.583, "standard_error": 1.078, "cells": 4}, "tauc_gap_ev": {"mean": 0.582, "standard_error": 0.026, "cells": 6}, "mean_coordination": {"mean": 3.03, "standard_error": 0.005, "cells": 6}, "mean_bond_length_angstrom": {"mean": 2.567, "standard_error": 0.003, "cells": 6}, "formation_energy_ev_per_atom": {"mean": -0.027, "standard_error": 0.004, "cells": 6}, "reuss_lower_bound_on_youngs_modulus_gpa": null, "neighbours": {"Ge": {"Ge": {"number": 1.34, "median_distance_angstrom": 2.519}, "Sb": {"number": 0.149, "median_distance_angstrom": 2.711}, "Se": {"number": 1.309, "median_distance_angstrom": 2.46}, "Te": {"number": 0.844, "median_distance_angstrom": 2.702}}, "Sb": {"Ge": {"number": 1.433, "median_distance_angstrom": 2.711}, "Sb": {"number": 0.2, "median_distance_angstrom": 2.985}, "Se": {"number": 0.9, "median_distance_angstrom": 2.64}, "Te": {"number": 0.733, "median_distance_angstrom": 2.905}}, "Se": {"Ge": {"number": 2.167, "median_distance_angstrom": 2.46}, "Sb": {"number": 0.155, "median_distance_angstrom": 2.64}}, "Te": {"Ge": {"number": 2.25, "median_distance_angstrom": 2.702}, "Sb": {"number": 0.204, "median_distance_angstrom": 2.905}}}, "spectrum": {"note": "Near and below the gap it includes the defect states that so fast a quench leaves. There one cell's transition can dominate, and so coarse a mesh can exaggerate it. Points that those lowest transitions dominate are left out.", "photon_energy_ev": [0.1, 1.1, 1.6, 2.1, 2.6, 3.1, 3.6], "epsilon_2": [0.0, 5.384, 8.774, 11.022, 12.299, 13.578, 14.038]}, "each_cells_hse06_gap_between_levels_at_gamma_ev": [0.722, 0.757, 0.723, 0.609, 0.708, 0.8], "hse06_shift_of_the_spectrum_ev": 0.297, "each_cells_refractive_index": [4.482, 4.128, 3.986, 4.224, 4.189, 4.266], "notes_on_the_results": {"why_null": "Values of youngs_modulus_gpa and reuss_lower_bound_on_youngs_modulus_gpa that aren't known to be sound are left out.", "remarks": ["HSE06's highest filled and lowest empty levels at Γ may be a defect's.", "HSE06's shift is how much further apart it puts the six levels on each side of the gap, on average, than r²SCAN does.", "Tauc's line is fitted to the cells' mean r²SCAN spectrum of independent electrons, raised by HSE06's shift, where α is 100,000 to 400,000 cm⁻¹.", "The cells that have a spectrum have a mean density of 5.110 g/cm³.", "These cells' mean spectrum absorbs at the index's wavelength (α is about 30,000 cm⁻¹), so that figure is the real part."]}, "run_times": ["melt and quench on a learned NEP in LAMMPS, and an anneal on PET-MAD-S 1.6, 6 runs (99 to 101 atoms): 1,180 to 1,227 s each on 4 vCPUs (AMD EPYC).", "r²SCAN+rVV10 relaxation in our DFT code, 6 runs (99 to 101 atoms): 71 to 185 s each on 8 vCPUs (AMD EPYC, Intel Xeon).", "r²SCAN optical spectrum and HSE06 levels in our DFT code, 6 runs (99 to 101 atoms): 105 to 173 s each on 16 vCPUs (AMD EPYC, Intel Xeon)."]}